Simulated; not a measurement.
{"formula": "CaAu2Ga", "space_group": "P6_3/mmc", "property": "electric field gradients and quadrupole couplings", "method": {"name": "r²SCAN", "program": "dft", "known_error": "These runs use's own PAW data, which differ from the ground state's."}, "notes": ["The gradients are for atoms at rest. Vzz is the tensor's principal value of largest size. A coupling is the size of eQVzz/h, for the isotope's tabulated quadrupole moment Q (Stone, IAEA, INDC(NDS)-0833, 2021).", "Spin–orbit coupling is left out, which can move the gradients at and beside Au. In our tests it moved some heavy elements' by next to nothing, and Bi's in Bi₂Se₃ by over half."], "caution": "Some of these results are doubtful; see the notes after them.", "structure": {"cell": {"a": 4.515, "c": 9.311}, "sites": [["Ca", "2c", "1/3", "2/3", 0.25], ["Au", "4f", "1/3", "2/3", 0.5819], ["Ga", "2a", 0, 0, 0]], "relaxed_in": "r²SCAN", "starting_structure": "a calculated one from the Alexandria database"}, "values": {"sites": {"Ca": {"Vzz_1e21_V_per_m2": -0.85, "asymmetry": 0.0, "isotope": "43Ca", "quadrupole_coupling_size_MHz": 0.841, "highest_NQR_line_MHz": 0.18}, "Au": {"Vzz_1e21_V_per_m2": 3.11, "asymmetry": 0.0, "Vzz_axis": "along c", "isotope": "197Au", "quadrupole_coupling_size_MHz": 41.1, "highest_NQR_line_MHz": 20.5}, "Ga": {"Vzz_1e21_V_per_m2": 9.67, "asymmetry": 0.0, "isotope": "69Ga", "quadrupole_coupling_size_MHz": 40.0, "highest_NQR_line_MHz": 20.0}}}, "ground_state": {"method": "r²SCAN", "program": "dft", "energy_above_hull_meV_per_atom": 45, "magnetic_order": "none"}, "notes_on_the_results": {"notes": ["By Löwdin's projections in the DFT code, Au's d orbitals hold 9.64 electrons, and dxy + dx²−y² − (dxz + dyz)/2 − dz² is −0.04, with z along the axis of Vzz. These counts move charge from anions to cations, so they compare only between sites with like neighbours, and to about 0.03 electron. A positive imbalance makes Vzz more positive, but uneven p orbitals, which aren't counted, often outweigh it.", "The gradient at Au is less sure than the known error says. Those of linear gold(I) were 11 to 38% too small, and those of square-planar gold(III) up to 1.9 mm/s off, most of all where the measured one is near zero.", "At Ca and Ga, a coarser mesh of k-points may change the gradient by up to a quarter, or by 0.04 × 10²¹ V/m² where it is small.", "The remaining notes are on the crystal's structure and ground state.", "The crystal lies 45 meV per atom above another structure of this formula, one from OQMD in space group Pnma."]}, "run_times": {"this_property": ["r²SCAN single point with electric field gradients (8 atoms, 2,916 k-points): 87 s on 4 vCPUs (Intel Xeon).", "r²SCAN single point with electric field gradients on a coarser k-mesh as a check (8 atoms, 1,372 k-points): 38 s on 4 vCPUs (Intel Xeon).", "r²SCAN single point (8 atoms, 726 k-points): 29 s on 4 vCPUs (Intel Xeon).", "Together these used 10 vCPU-minutes."]}}